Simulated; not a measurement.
{"formula": "Ni3ZnB", "space_group": "Pmma", "property": "Bader charges", "method": {"name": "r²SCAN, with Bader's analysis of the density", "program": "our DFT code", "known_error": "In our tests on over 100 crystals, our DFT code's and VASP's mean charges of an element differed by 0.01 e in the median, and by about 0.3 e at most, in perchlorates, where our DFT code's match a calculation with all the electrons."}, "notes": ["Sites are numbered by element in the order of the structure's list, and are given only where an element's atoms differ by 0.05 e or more.", "A Bader charge is not an oxidation state: in a salt it's usually smaller, and in an alloy it also counts how the atoms share the space.", "Our own script averages the atoms' charges, and gives any maximum of the density on a bond between two like atoms of a non-metal or metalloid to those atoms.", "Electrons between the atoms, as in an electride, count as an atom's unless the density has a maximum there."], "values": {"mean_charges_e": {"Ni": -0.03, "Zn": 0.27, "B": -0.17}, "charges_of_unlike_sites_e": {"Ni1": 0.03, "Ni2": -0.07}, "mean_basin_volumes_Å3": {"Ni": 10.5, "Zn": 10.7, "B": 7.2}}, "structure": {"cell": {"a": 6.767, "b": 2.488, "c": 5.882}, "sites": [["Ni", "2e", 0.25, 0, 0.0528], ["Ni", "4i", 0.0516, 0, 0.7173], ["Zn", "2f", 0.25, 0.5, 0.4287], ["B", "2b", 0, 0.5, 0]], "relaxed_in": "r²SCAN", "starting_structure": "a calculated one from the Alexandria database"}, "ground_state": {"method": "r²SCAN", "program": "our DFT code", "energy_above_hull_meV_per_atom": 81, "magnetic_order": "none"}, "run_times": {"this_property": ["Our DFT code, r²SCAN single point with Bader charges (10 atoms, 840 k-points): 54 s on 4 vCPUs (Intel Xeon)."]}}